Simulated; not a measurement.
{"material": "PbTiO₃/CaHf₀.₂₅Sn₀.₇₅O₃ on SrTiO₃(001)", "family": "junctions of perovskite oxides", "design": {"substrate": "SrTiO3", "face": "001", "first": "PbTiO3", "second": "CaHf0.25Sn0.75O3"}, "junction": "PbTiO₃/CaHf₀.₂₅Sn₀.₇₅O₃ on SrTiO₃(001)", "structure": "perovskite", "substrate": "SrTiO₃", "face": "(001)", "method": {"program": "dft", "version": "0.2.0 for most permittivities and relaxations of superlattices", "settings": "PAW at 520 eV. Each layer is relaxed in r²SCAN as a strained bulk crystal. Its band edges are those of a dielectric-dependent hybrid, which is PBE0 with its share of exact exchange set once to the inverse of the layer's electronic permittivity in r²SCAN. r²SCAN adds the shifts from a finer k-mesh and from spin–orbit coupling. The potentials at the atoms of an r²SCAN superlattice line up the two layers, whose middles are held while the interfaces relax, and the barriers are the mean of its two interfaces'."}, "check_against_measurements": {"summary": "The barrier for holes was compared with five measured junctions (Schafranek et al., 2011; Treske et al., 2015; Baniecki et al., 2017; Kim et al., 2019; Hoffmann et al., 2026), which are too few for a verdict. Two of the five are photoemission values that their authors think 0.3 and 0.4 eV too small, and two more junctions were left out since laboratories disagree. Its mean error was 0.58 eV in a value, more than the measured values' mean size of 0.34 eV, and 0.43 eV in a change between two junctions, which beats predicting no change (0.73 eV) only through one of the five. Two barriers calculated as 1.1 eV were measured as 0.16 and 0.30 eV, and one calculated as −0.54 eV as 0.15 eV. HSE06, which hadn't been chosen beforehand, did better on the same five, with 0.37 eV in a value and 0.16 eV in a change. The barrier for electrons did worse than predicting no change, with a mean error of 1.2 eV on six junctions, whose values were derived from valence offsets and gaps, or from tunnelling fits that their authors call underestimates (Kim et al., 2017 and 2019; Cho et al., 2021). Alloys and the gaps are unchecked.", "properties": {"barrier for holes": {"bar": "missed, with too few cases, an error in a change of 0.43 eV, against a bar of 0.35 and 0.73 for predicting no change, and an error in a value of 0.58 eV, against a bar of 0.17", "least_change_taken_as_resolved": "0.75 eV"}}, "failed": {"barrier for electrons": "an error in a change of 0.83 eV, against a bar of 0.13 and 0.27 for predicting no change"}}, "warnings": "An alloy is one small ordered cell, the interfaces are undoped, and the atoms don't vibrate. Whether a layer could be grown, or would relax its strain, separate or take another structure, is untested. Each bulk layer keeps a centre of inversion, so a ferroelectric is calculated unpolarised. The superlattice's free planes can polarise. In five junctions with a titanate, barring their moves in the plane changed the r²SCAN line-up by up to 0.05 eV. Relaxed in the DFT code's r²SCAN, eleven alloys' lattice constants lay from 0.1% below to 0.8% above the interpolated ones, so an alloy's strains can be out by that much. Two B cations in equal amounts are in rock-salt order, whose gap may be far from a random alloy's. The layers share an AO plane at one interface and a BO₂ plane at the other, and the barriers are the mean of the two. Those planes leave no charge even where the cations' valences differ, so any electron gas is left out.", "definitions": "The barrier for electrons is the second layer's conduction edge less the first's, and that for holes is the first's valence edge less the second's. Of the four methods, the last is the result, and the only one that the check against measurements speaks of. The substrate only sets the lattice in the plane. Strain is positive under tension, against a lattice that in an alloy is interpolated linearly between calculated ones.", "barriers_from_the_first_layer_into_the_second_eV": {"r²SCAN": {"electrons": 1.439, "holes": 0.856}, "HSE06": {"electrons": 1.225, "holes": 1.238}, "dielectric-dependent hybrid": {"electrons": 1.634, "holes": 1.8}, "that hybrid with spin–orbit coupling": {"electrons": 1.674, "holes": 1.79}}, "calculated_alignment": "straddling (type I)", "layers": [{"material": "PbTiO₃", "is_an_ordered_model_of_an_alloy": false, "strains_along_the_cell_vectors_in_the_plane_percent": [-0.72, -0.72], "principal_strains_in_the_plane_percent": [-0.72, -0.72], "strain_along_the_growth_percent": 0.75, "mean_bonds_A": {"Ti–O": 1.966}, "mean_B_O_B_angles_degrees": {"in the plane": 171.3, "across the plane": 179.8}, "electronic_permittivity_r2scan": 7.59, "share_of_exact_exchange": 0.132, "orbitals_of_the_edges_r2scan": {"valence": {"O 2p": 0.729, "Pb 6s": 0.269}, "conduction": {"Ti 3d": 0.999}}, "gap_eV": {"r²SCAN": 1.809, "HSE06": 2.621, "dielectric-dependent hybrid": 2.442, "that hybrid with spin–orbit coupling": 2.41}, "structure_before_relaxing_A": {"symbols": ["O", "O", "O", "O", "O", "O", "O", "O", "O", "O", "O", "O", "Ti", "Ti", "Ti", "Ti", "Pb", "Pb", "Pb", "Pb"], "cell": [[5.524, 0.0, 0.0], [0.0, 5.524, 0.0], [0.0, 0.0, 7.903139]], "positions": [[1.2429, 1.5191, -0.197571], [4.0049, 1.2429, 0.197571], [1.5191, 4.2811, -0.197571], [4.2811, 4.0049, 0.197571], [0.276211, 0.0, 1.975785], [2.485789, 2.762, 1.975785], [1.5191, 1.2429, 4.14914], [4.2811, 1.5191, 3.753999], [1.2429, 4.0049, 4.14914], [4.0049, 4.2811, 3.753999], [-0.276211, 0.0, 5.927354], [3.038211, 2.762, 5.927354], [0.0, 0.0, 0.0], [2.762, 2.762, 0.0], [0.0, 0.0, 3.951569], [2.762, 2.762, 3.951569], [2.762, 0.0, 1.975785], [0.0, 2.762, 1.975785], [2.762, 0.0, 5.927354], [0.0, 2.762, 5.927354]]}, "structure_after_relaxing_A": {"symbols": ["O", "O", "O", "O", "O", "O", "O", "O", "O", "O", "O", "O", "Ti", "Ti", "Ti", "Ti", "Pb", "Pb", "Pb", "Pb"], "cell": [[5.524, 0.0, 0.0], [0.0, 5.524, 0.0], [0.0, -0.000672, 7.927784]], "positions": [[1.275947, 1.485381, 7.925175], [4.037947, 1.275946, 0.002609], [1.486053, 4.247381, 7.925175], [4.248053, 4.037946, 0.002609], [0.004009, -0.000168, 1.981946], [2.757991, 2.761832, 1.981946], [1.486053, 1.27561, 3.966501], [4.248053, 1.485717, 3.961283], [1.275947, 4.03761, 3.966501], [4.037947, 4.247717, 3.961283], [5.519991, -0.000504, 5.945838], [2.766009, 2.761496, 5.945838], [-0.0, -0.0, -0.0], [2.762, 2.762, -0.0], [0.0, -0.000336, 3.963892], [2.762, 2.761664, 3.963892], [2.761705, -0.000168, 1.981946], [0.000295, 2.761832, 1.981946], [2.762295, -0.000504, 5.945838], [-0.000295, 2.761496, 5.945838]]}}, {"material": "CaHf₀.₂₅Sn₀.₇₅O₃", "is_an_ordered_model_of_an_alloy": true, "strains_along_the_cell_vectors_in_the_plane_percent": [-1.45, -1.45], "principal_strains_in_the_plane_percent": [-1.45, -1.45], "strain_along_the_growth_percent": 0.98, "mean_bonds_A": {"Hf–O": 2.064, "Sn–O": 2.053}, "mean_B_O_B_angles_degrees": {"in the plane": 146.2, "across the plane": 147.6}, "electronic_permittivity_r2scan": 3.91, "share_of_exact_exchange": 0.256, "orbitals_of_the_edges_r2scan": {"valence": {"O 2p": 0.983, "Sn 4d": 0.005}, "conduction": {"O 2s": 0.252, "O 2p": 0.193, "Hf 6s": 0.028, "Sn 5s": 0.363, "Ca 3s": 0.007, "Ca 4s": 0.149}}, "gap_eV": {"r²SCAN": 4.104, "HSE06": 5.083, "dielectric-dependent hybrid": 5.876, "that hybrid with spin–orbit coupling": 5.874}, "structure_before_relaxing_A": {"symbols": ["O", "O", "O", "O", "O", "O", "O", "O", "O", "O", "O", "O", "Hf", "Sn", "Sn", "Sn", "Ca", "Ca", "Ca", "Ca"], "cell": [[5.524, 0.0, 0.0], [0.0, 5.524, 0.0], [0.0, 0.0, 7.99553]], "positions": [[1.2429, 1.5191, -0.199905], [4.0049, 1.2429, 0.199905], [1.5191, 4.2811, -0.199905], [4.2811, 4.0049, 0.199905], [0.276177, 0.0, 1.998882], [2.485823, 2.762, 1.998882], [1.2429, 1.5191, 4.19767], [4.0049, 1.2429, 3.79786], [1.5191, 4.2811, 4.19767], [4.2811, 4.0049, 3.79786], [-0.276177, 0.0, 5.996647], [3.038177, 2.762, 5.996647], [0.0, 0.0, 0.0], [2.762, 2.762, 0.0], [0.0, 0.0, 3.997765], [2.762, 2.762, 3.997765], [2.762, 0.0, 1.998882], [0.0, 2.762, 1.998882], [2.762, 0.0, 5.996647], [0.0, 2.762, 5.996647]]}, "structure_after_relaxing_A": {"symbols": ["O", "O", "O", "O", "O", "O", "O", "O", "O", "O", "O", "O", "Hf", "Sn", "Sn", "Sn", "Ca", "Ca", "Ca", "Ca"], "cell": [[5.524, 0.0, 0.0], [0.0, 5.524, 0.0], [-0.013106, 0.030944, 8.003775]], "positions": [[1.078901, 1.711608, 7.584052], [3.831158, 1.090673, 0.405851], [1.679736, 4.464271, 7.597924], [4.431994, 3.843336, 0.419723], [0.531759, 0.193263, 2.010524], [2.194498, 2.965612, 2.007874], [1.086816, 1.676408, 4.439903], [3.848434, 1.117729, 3.556766], [1.66246, 4.437215, 4.447009], [4.424078, 3.878536, 3.563872], [4.979135, -0.162319, 5.993251], [3.316396, 2.589332, 5.995901], [0.0, -0.0, -0.0], [2.762, 2.762, -0.0], [-0.006553, 0.015472, 4.001888], [2.755447, 2.777472, 4.001888], [2.812886, -0.258663, 2.001238], [-0.071864, 2.510177, 2.015735], [2.698008, 0.289607, 6.002538], [0.058758, 3.044767, 5.98804]]}}], "superlattice": {"thicknesses_A": {"CaHf₀.₂₅Sn₀.₇₅O₃": 22.0, "PbTiO₃": 25.8}, "atoms_held": [1, 3, 6, 8, 11, 14, 17, 20, 23, 26, 29, 31, 34, 36, 39, 42, 45, 48, 51, 53, 56, 59, 63, 66, 70, 73, 76, 79, 82, 85, 89, 92, 95, 98, 102, 105, 108, 111, 115, 118], "structure_before_relaxing_A": {"symbols": ["O", "O", "O", "O", "O", "O", "O", "O", "O", "O", "O", "O", "O", "O", "O", "O", "O", "O", "O", "O", "O", "O", "O", "O", "O", "O", "O", "O", "O", "O", "O", "O", "O", "Hf", "Hf", "Hf", "Sn", "Sn", "Sn", "Sn", "Sn", "Sn", "Sn", "Sn", "Ca", "Ca", "Ca", "Ca", "Ca", "Ca", "Ca", "Ca", "Ca", "Ca", "Ca", "O", "O", "O", "O", "O", "O", "O", "O", "O", "O", "O", "O", "O", "O", "O", "O", "O", "O", "O", "O", "O", "O", "O", "O", "O", "O", "O", "O", "O", "O", "O", "O", "O", "O", "O", "O", "O", "O", "O", "Ti", "Ti", "Ti", "Ti", "Ti", "Ti", "Ti", "Ti", "Ti", "Ti", "Ti", "Ti", "Ti", "Pb", "Pb", "Pb", "Pb", "Pb", "Pb", "Pb", "Pb", "Pb", "Pb", "Pb", "Pb", "Pb"], "cell": [[5.524, 0.0, 0.0], [0.0, 5.524, 0.0], [-0.036042, 0.082912, 47.775679]], "positions": [[1.055965, 1.763576, 47.355956], [1.078901, 1.711608, 7.584052], [1.065795, 1.742552, 15.587827], [3.818052, 1.121617, 8.409626], [3.804946, 1.152561, 16.413401], [1.6568, 4.516239, 47.369828], [1.679736, 4.464271, 7.597924], [1.66663, 4.495215, 15.601699], [4.418888, 3.87428, 8.423498], [4.405782, 3.905224, 16.427273], [0.531759, 0.193263, 2.010524], [0.518653, 0.224207, 10.014299], [0.505547, 0.255151, 18.018074], [2.194498, 2.965612, 2.007874], [2.181392, 2.996556, 10.011649], [2.168286, 3.0275, 18.015424], [1.086816, 1.676408, 4.439903], [1.07371, 1.707352, 12.443678], [1.060604, 1.738296, 20.447453], [3.848434, 1.117729, 3.556766], [3.835328, 1.148673, 11.560541], [3.822222, 1.179617, 19.564316], [1.66246, 4.437215, 4.447009], [1.649354, 4.468159, 12.450784], [1.636248, 4.499103, 20.454559], [4.424078, 3.878536, 3.563872], [4.410972, 3.90948, 11.567647], [4.397866, 3.940424, 19.571422], [4.979135, 5.361681, 5.993251], [4.966029, 5.392625, 13.997026], [3.316396, 2.589332, 5.995901], [3.30329, 2.620276, 13.999676], [3.290184, 2.65122, 22.003451], [-0.0, 0.0, -0.0], [5.510894, 0.030944, 8.003775], [5.497788, 0.061888, 16.00755], [2.748894, 2.792944, 8.003775], [2.735788, 2.823888, 16.00755], [5.517447, 0.015472, 4.001888], [5.504341, 0.046416, 12.005663], [5.491235, 0.07736, 20.009438], [2.755447, 2.777472, 4.001888], [2.742341, 2.808416, 12.005663], [2.729235, 2.83936, 20.009438], [2.812886, 5.265337, 2.001238], [2.79978, 5.296281, 10.005013], [2.786674, 5.327225, 18.008788], [5.452136, 2.510177, 2.015735], [5.43903, 2.541121, 10.01951], [5.425924, 2.572065, 18.023285], [2.698008, 0.289607, 6.002538], [2.684902, 0.320551, 14.006313], [0.058758, 3.044767, 5.98804], [0.045652, 3.075711, 13.991815], [0.032546, 3.106655, 21.99559], [1.239906, 1.570981, 23.989718], [1.239906, 1.570309, 31.917502], [1.239906, 1.569637, 39.845286], [4.001905, 1.360874, 23.994936], [4.001906, 1.360202, 31.92272], [4.001906, 1.35953, 39.850504], [4.037947, 1.275946, 0.002609], [1.450012, 4.332981, 23.989718], [1.450012, 4.332309, 31.917502], [1.450012, 4.331637, 39.845286], [4.212011, 4.122874, 23.994936], [4.212011, 4.122202, 31.92272], [4.212011, 4.12153, 39.850504], [4.248053, 4.037946, 0.002609], [5.491968, 0.08476, 25.974273], [5.491968, 0.084088, 33.902057], [5.491968, 0.083416, 41.829841], [2.721949, 2.84676, 25.974273], [2.72195, 2.846088, 33.902057], [2.72195, 2.845416, 41.829841], [1.450012, 1.360538, 27.958828], [1.450012, 1.359866, 35.886612], [1.450012, 1.359194, 43.814396], [4.212011, 1.570645, 27.95361], [4.212011, 1.569973, 35.881394], [4.212011, 1.569301, 43.809178], [1.239905, 4.122538, 27.958828], [1.239906, 4.121866, 35.886612], [1.239906, 4.121194, 43.814396], [4.001906, 4.332645, 27.95361], [4.001906, 4.331973, 35.881394], [4.001906, 4.331301, 43.809178], [5.48395, 0.085096, 22.010381], [5.48395, 0.084424, 29.938165], [5.48395, 0.083752, 37.865949], [5.48395, 0.08308, 45.793733], [2.729967, 2.846424, 29.938165], [2.729967, 2.845752, 37.865949], [2.729967, 2.84508, 45.793733], [5.487958, 0.084928, 23.992327], [5.487958, 0.084256, 31.920111], [5.487959, 0.083584, 39.847895], [2.725958, 2.846928, 23.992327], [2.725958, 2.846256, 31.920111], [2.725958, 2.845584, 39.847895], [2.762, 2.762, 0.0], [5.487958, 0.084592, 27.956219], [5.487958, 0.08392, 35.884003], [5.487959, 0.083248, 43.811787], [2.725958, 2.846592, 27.956219], [2.725958, 2.84592, 35.884003], [2.725958, 2.845248, 43.811787], [2.725664, 0.08476, 25.974273], [2.725664, 0.084088, 33.902057], [2.725664, 0.083416, 41.829841], [5.488254, 2.84676, 25.974273], [5.488254, 2.846088, 33.902057], [5.488254, 2.845416, 41.829841], [2.726253, 0.085096, 22.010381], [2.726254, 0.084424, 29.938165], [2.726254, 0.083752, 37.865949], [2.726254, 0.08308, 45.793733], [5.487664, 2.846424, 29.938165], [5.487664, 2.845752, 37.865949], [5.487664, 2.84508, 45.793733]]}, "structure_after_relaxing_A": {"symbols": ["O", "O", "O", "O", "O", "O", "O", "O", "O", "O", "O", "O", "O", "O", "O", "O", "O", "O", "O", "O", "O", "O", "O", "O", "O", "O", "O", "O", "O", "O", "O", "O", "O", "Hf", "Hf", "Hf", "Sn", "Sn", "Sn", "Sn", "Sn", "Sn", "Sn", "Sn", "Ca", "Ca", "Ca", "Ca", "Ca", "Ca", "Ca", "Ca", "Ca", "Ca", "Ca", "O", "O", "O", "O", "O", "O", "O", "O", "O", "O", "O", "O", "O", "O", "O", "O", "O", "O", "O", "O", "O", "O", "O", "O", "O", "O", "O", "O", "O", "O", "O", "O", "O", "O", "O", "O", "O", "O", "O", "Ti", "Ti", "Ti", "Ti", "Ti", "Ti", "Ti", "Ti", "Ti", "Ti", "Ti", "Ti", "Ti", "Pb", "Pb", "Pb", "Pb", "Pb", "Pb", "Pb", "Pb", "Pb", "Pb", "Pb", "Pb", "Pb"], "cell": [[5.524, 0.0, 0.0], [0.0, 5.524, 0.0], [-0.036042, 0.082912, 47.775679]], "positions": [[1.096888, 1.801712, 47.668319], [1.078901, 1.711608, 7.584052], [1.065086, 1.738508, 15.568558], [3.818052, 1.121617, 8.409626], [3.791116, 1.145486, 16.406182], [1.668801, 4.48438, 47.671146], [1.679736, 4.464271, 7.597924], [1.661711, 4.495488, 15.609532], [4.418888, 3.87428, 8.423498], [4.402904, 3.905069, 16.433816], [0.492476, 0.173177, 2.057803], [0.518653, 0.224207, 10.014299], [0.478442, 0.283237, 18.010067], [2.2643, 2.909415, 2.019064], [2.181392, 2.996556, 10.011649], [2.172202, 2.997147, 17.996189], [1.091554, 1.665381, 4.457423], [1.07371, 1.707352, 12.443678], [0.963724, 1.824996, 20.422225], [3.830369, 1.097733, 3.57391], [3.835328, 1.148673, 11.560541], [3.806532, 1.187327, 19.599634], [1.656428, 4.423017, 4.449751], [1.649354, 4.468159, 12.450784], [1.649926, 4.537604, 20.263494], [4.429337, 3.860804, 3.571038], [4.410972, 3.90948, 11.567647], [4.362146, 3.965201, 19.617739], [4.9687, 5.352339, 6.003672], [4.966029, 5.392625, 13.997026], [3.326429, 2.583135, 6.008606], [3.30329, 2.620276, 13.999676], [3.120762, 2.81869, 22.040045], [0.005322, -0.053696, 0.071571], [5.510894, 0.030944, 8.003775], [5.489063, 0.070494, 16.003783], [2.748894, 2.792944, 8.003775], [2.733584, 2.821182, 15.999332], [5.502357, 0.011947, 4.028054], [5.504341, 0.046416, 12.005663], [5.491705, 0.090248, 19.996861], [2.765602, 2.769473, 4.02981], [2.742341, 2.808416, 12.005663], [2.68923, 2.826387, 19.99207], [2.795325, 5.26958, 1.972979], [2.79978, 5.296281, 10.005013], [2.765958, 5.318924, 18.01289], [5.4524, 2.522717, 1.974549], [5.43903, 2.541121, 10.01951], [5.416229, 2.600017, 18.051141], [2.690844, 0.286018, 6.003469], [2.684902, 0.320551, 14.006313], [0.064451, 3.042704, 5.993636], [0.045652, 3.075711, 13.991815], [-0.023258, 3.037779, 22.179431], [1.221309, 1.543691, 23.781265], [1.239906, 1.570309, 31.917502], [1.256818, 1.598375, 39.81075], [4.020527, 1.337734, 24.126691], [4.001906, 1.360202, 31.92272], [4.057008, 1.462476, 39.872072], [3.878094, 1.231976, 0.387673], [1.414867, 4.23464, 23.834859], [1.450012, 4.332309, 31.917502], [1.430788, 4.363387, 39.807821], [4.219031, 4.083563, 24.1421], [4.212011, 4.122202, 31.92272], [4.161085, 4.227321, 39.869034], [4.305397, 3.909583, 0.400087], [5.633455, 0.011647, 25.969743], [5.491968, 0.084088, 33.902057], [5.573816, 0.174964, 41.822187], [2.596982, 2.74816, 25.972229], [2.72195, 2.846088, 33.902057], [2.643007, 2.948546, 41.818423], [1.40677, 1.361922, 28.021578], [1.450012, 1.359866, 35.886612], [1.329069, 1.552281, 43.877462], [4.123602, 1.418674, 27.901187], [4.212011, 1.569973, 35.881394], [4.143206, 1.559779, 43.713377], [1.296665, 4.123988, 28.013313], [1.239906, 4.121866, 35.886612], [1.363115, 4.313781, 43.889501], [4.098037, 4.188526, 27.896541], [4.001906, 4.331973, 35.881394], [4.080968, 4.316681, 43.724245], [5.208368, -0.084046, 22.05783], [5.443426, 0.021749, 29.940813], [5.48395, 0.083752, 37.865949], [5.333555, 0.188367, 45.765805], [2.774087, 2.786415, 29.940368], [2.729967, 2.845752, 37.865949], [2.896289, 2.919178, 45.802477], [5.478554, 0.198377, 23.978058], [5.487958, 0.084256, 31.920111], [5.495627, 0.009474, 39.830436], [2.775956, 2.952426, 23.967478], [2.725958, 2.846256, 31.920111], [2.719301, 2.768699, 39.860235], [2.696009, 2.710483, 0.151922], [5.518448, 0.17932, 27.952444], [5.487958, 0.08392, 35.884003], [5.470569, 0.00216, 43.777974], [2.729012, 2.942083, 27.94959], [2.725958, 2.84592, 35.884003], [2.742221, 2.756257, 43.855943], [2.75544, 0.268507, 26.016351], [2.725664, 0.084088, 33.902057], [2.711218, -0.107365, 41.809104], [5.529724, 3.029464, 25.991513], [5.488254, 2.846088, 33.902057], [5.504089, 2.668227, 41.807735], [2.704357, 0.193154, 22.085356], [2.756107, 0.213762, 29.950503], [2.726254, 0.083752, 37.865949], [2.702394, -0.074783, 45.732671], [5.486872, 2.97669, 29.949749], [5.487664, 2.845752, 37.865949], [5.480719, 2.717529, 45.721047]]}}, "run_times": ["r²SCAN relaxation of a strained layer in the DFT code, 4 runs (20 atoms): 44 to 136 s each on 16 vCPUs (AMD EPYC).", "r²SCAN bands and permittivity of a strained layer in the DFT code, 2 runs (20 atoms): 101 to 157 s each on 16 vCPUs (AMD EPYC, Intel Xeon).", "r²SCAN, HSE06, dielectric-dependent hybrid and spin–orbit levels of a strained layer in the DFT code, 2 runs (20 atoms): 142 to 188 s each on 16 vCPUs (AMD EPYC).", "r²SCAN relaxation of the superlattice (120 atoms): 661 s on 16 vCPUs (Intel Xeon)."]}